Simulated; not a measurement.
{"formula": "Ti2FeRh", "space_group": "P4/mmm", "property": "plasma frequency and Fermi velocity", "method": {"name": "r²SCAN", "program": "The DFT code and BoltzTraP2 26.3.1", "known_error": "In our tests on 28 metals, its plasma frequencies missed the measured ones by 13% in the median and were mostly too high, most of all in the magnets Fe and FeSn, at 1.7 and 2.6 times the measured."}, "notes": ["BoltzTraP2 interpolated the bands from 324 irreducible k-points. The sums over the Fermi surface are at 300 K, without spin–orbit coupling. The plasma frequency is Drude's, unscreened. All electrons are taken to have one mean free path λ, which isn't calculated. Correlations that make electrons heavier are left out.", "These are the figures of the magnetic order that is given, and can change much with that order.", "The remaining notes are on the crystal's structure and ground state.", "r²SCAN can give a metal moments that are too large, or that the real one lacks, and can choose the wrong order."], "caution": "The crystal's structure or ground state is in some doubt; see the notes after the results.", "values": {"plasma_frequency_eV": 4.26, "rms_fermi_velocity_1e5_m_per_s": 4.12, "resistivity_times_mean_free_path_1e-16_ohm_m2": 11.7, "lowest_plasma_frequency_eV": 4.05, "highest_plasma_frequency_eV": 4.66, "resistivity_times_mean_free_path_along_best_axis_1e-16_ohm_m2": 10.4, "resistivity_times_mean_free_path_along_worst_axis_1e-16_ohm_m2": 12.5, "spin_polarisation_of_current_percent": 29}, "structure": {"cell": {"a": 3.017, "c": 6.149}, "sites": [["Ti", "2g", 0, 0, 0.2362], ["Fe", "1c", 0.5, 0.5, 0], ["Rh", "1d", 0.5, 0.5, 0.5]], "relaxed_in": "r²SCAN", "starting_structure": "a calculated one from the Alexandria database"}, "ground_state": {"method": "r²SCAN", "program": "dft", "energy_above_hull_meV_per_atom": 0, "magnetic_order": "ferromagnetic"}, "notes_on_the_results": {"notes": ["The plasma frequency is 4.05 eV in the ab plane and 4.66 along c, with a root mean square of 4.26.", "The resistivity times λ is 12.5 × 10⁻¹⁶ Ω m² in the ab plane and 10.4 along c, with a harmonic mean of 11.7.", "The mean plasma frequency is 3.42 eV for the majority spin and 2.54 eV for the minority spin, which add in squares. In these sums the two spins have 0.34 and 0.23 states per eV and atom, with root-mean-square velocities of 4.30 and 3.86 × 10⁵ m/s. With one relaxation time, the current's spin polarisation is 29%, in favour of the majority spin.", "The remaining notes are on the crystal's structure and ground state.", "Learned potentials relaxed some other structures of this formula and put them higher, and DFT didn't calculate them, so one may still be lower."]}, "run_times": {"this_property": ["r²SCAN single point with band energies, 3 runs (4 atoms, 3,872 k-points, spin-polarised): from 11 s (bands at 320 k-points) to 13 s (bands at 126 k-points) on 16 vCPUs (AMD EPYC), summing to 36 s.", "BoltzTraP2, band interpolation and Boltzmann transport, 2 runs (4 atoms, 9 bands): 10 s (126 irreducible k-points) and 13 s (324 irreducible k-points) on 4 vCPUs (AMD EPYC).", "Together these used 11 vCPU-minutes."]}}